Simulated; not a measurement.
{"formula": "CaLaPdZn", "space_group": "Amm2", "property": "Bader charges", "method": {"name": "r²SCAN, with Bader's analysis of the density", "program": "our DFT code", "known_error": "In our tests on over 100 crystals, our DFT code's and VASP's mean charges of an element differed by 0.01 e in the median, and by about 0.3 e at most, in perchlorates, where our DFT code's match a calculation with all the electrons."}, "notes": ["A Bader charge is not an oxidation state: in a salt it's usually smaller, and in an alloy it also counts how the atoms share the space.", "Our own script averages the atoms' charges, and gives any maximum of the density on a bond between two like atoms of a non-metal or metalloid to those atoms.", "Electrons between the atoms, as in an electride, count as an atom's unless the density has a maximum there."], "values": {"mean_charges_e": {"Ca": 1.32, "La": 1.28, "Pd": -1.6, "Zn": -1.0}, "mean_basin_volumes_Å3": {"Ca": 15.8, "La": 26.2, "Pd": 31.9, "Zn": 29.1}}, "structure": {"cell": {"a": 4.312, "b": 4.11, "c": 11.615}, "sites": [["Ca", "2a", 0, 0, 0], ["La", "2b", 0.5, 0, 0.2794], ["Pd", "2a", 0, 0, 0.7136], ["Zn", "2b", 0.5, 0, 0.5707]], "relaxed_in": "r²SCAN", "starting_structure": "a calculated one from the Alexandria database"}, "ground_state": {"method": "r²SCAN", "program": "our DFT code", "energy_above_hull_meV_per_atom": 21, "magnetic_order": "none"}, "run_times": {"this_property": ["Our DFT code, r²SCAN single point with Bader charges (4 atoms, 2,112 k-points): 49 s on 4 vCPUs (AMD EPYC)."]}}